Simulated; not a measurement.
{"formula": "AuTiF6", "space_group": "P-1", "property": "altermagnetism and spin splitting", "method": {"name": "r²SCAN+U+rVV10 (U = 1.4 eV on Ti)", "program": "dft", "known_error": "Its classing of a given order agreed with a second analysis for all 137 antiferromagnets in our tests, so it is as sure as the calculated order and structure."}, "notes": ["In the calculated order, spins are opposed in all of the Au–Au pairs at 5.00 Å and in none at 5.11 Å. The real crystal's pattern can be another.", "The values leave out spin–orbit coupling.", "The remaining notes are on the crystal's structure and ground state.", "With spin–orbit coupling a gap in r²SCAN+U+rVV10 is usually too narrow, so it needn't be nearer the real one than the gap without.", "r²SCAN+U+rVV10 can choose the wrong magnetic order, or give one to a crystal that really has none."], "caution": "The crystal's structure or ground state is in some doubt; see the notes after the results.", "structure": {"cell": {"a": 4.999, "b": 5.008, "c": 5.47, "alpha": 66.73, "beta": 87.76, "gamma": 61.4}, "sites": [["Au", "1a", 0, 0, 0], ["Ti", "1f", 0.5, 0, 0.5], ["F", "2i", 0.1393, 0.1459, 0.2626], ["F", "2i", 0.2425, 0.1888, 0.7228], ["F", "2i", 0.4847, 0.3965, 0.2959]], "relaxed_in": "r²SCAN+U+rVV10 (U = 1.4 eV on Ti)", "starting_structure": "a calculated one from the Alexandria database"}, "values": {"is_altermagnet": false, "largest_spin_moment_within_a_sphere_μB": 0.61}, "ground_state": {"method": "r²SCAN+U+rVV10", "program": "dft", "energy_above_hull_meV_per_atom": 49, "magnetic_order": "antiferromagnetic"}, "notes_on_the_results": {"notes": ["It isn't an altermagnet, since a translation takes one spin's atoms to the other's, which makes the two spins' bands the same at every k-point. None of the orders that were searched is one.", "The remaining notes are on the crystal's structure and ground state.", "The crystal has moments on Au, which has no U, and in our tests on such compounds the gap in r²SCAN+U+rVV10 was typically a third of HSE06's."]}}